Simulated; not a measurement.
{"formula": "C14H23NO2", "space_group": "P-1", "property": "electric field gradients and quadrupole couplings", "method": {"name": "r²SCAN+rVV10", "program": "dft", "known_error": "In our tests on 74 crystals, 83 quadrupole couplings of various elements lay typically 10% from the measured ones, and within 25% four times in five, though small ones can be far off."}, "notes": ["The gradients are for atoms at rest. Vzz is the tensor's principal value of largest size. A coupling is the size of eQVzz/h, for the isotope's tabulated quadrupole moment Q (Stone, IAEA, INDC(NDS)-0833, 2021). A site's number counts its element's sites in the structure's order.", "Our tests had no ²H, and no ¹⁴N in a molecule. Where water or a CH₃, NH₃ or NH₄ group turns, a measured coupling is an average, and can be far smaller.", "The remaining notes are on the crystal's structure and ground state.", "In a crystal of molecules, the gap in r²SCAN+rVV10 was typically 35 to 45% narrower than by G₀W₀ in our tests."], "caution": "Some of these results are doubtful; see the notes after them.", "structure": {"cell": {"a": 5.186, "b": 8.578, "c": 13.651, "alpha": 76.96, "beta": 79.02, "gamma": 80.68}, "sites": [["C", "2i", 0.0065, 0.4578, 0.1496], ["C", "2i", 0.0519, 0.3359, 0.3345], ["C", "2i", 0.0736, 0.305, 0.2271], ["C", "2i", 0.089, 0.1777, 0.4126], ["C", "2i", 0.1259, 0.2369, 0.5058], ["C", "2i", 0.2173, 0.6613, 0.2099], ["C", "2i", 0.156, 0.1027, 0.0581], ["C", "2i", 0.2123, 0.5743, 0.1246], ["C", "2i", 0.326, 0.5703, 0.3046], ["C", "2i", 0.3095, 0.366, 0.4597], ["C", "2i", 0.3318, 0.0658, 0.3761], ["C", "2i", 0.3342, 0.2023, 0.1938], ["C", "2i", 0.3451, 0.0401, 0.2685], ["C", "2i", 0.3692, 0.1835, 0.083], ["H", "2i", -0.0152, 0.2848, 0.7647], ["H", "2i", -0.0434, 0.1607, 0.0809], ["H", "2i", 0.0206, 0.5756, 0.9202], ["H", "2i", 0.0644, 0.7102, 0.4579], ["H", "2i", 0.0855, 0.7701, 0.7643], ["H", "2i", 0.088, 0.883, 0.574], ["H", "2i", 0.1462, 0.6001, 0.6458], ["H", "2i", 0.1703, 0.6675, 0.0585], ["H", "2i", 0.1844, 0.48, 0.8206], ["H", "2i", 0.1727, 0.9819, 0.2657], ["H", "2i", 0.1612, 0.9766, 0.097], ["H", "2i", 0.2103, 0.1427, 0.5633], ["H", "2i", 0.1833, 0.106, 0.9764], ["H", "2i", 0.3362, 0.7606, 0.18], ["H", "2i", 0.2798, 0.4635, 0.5012], ["H", "2i", 0.3376, 0.949, 0.4289], ["H", "2i", 0.4097, 0.5125, 0.1023], ["H", "2i", 0.3785, 0.3024, 0.0331], ["H", "2i", 0.4386, 0.8862, 0.9347], ["H", "2i", 0.4401, 0.1694, 0.7234], ["H", "2i", 0.5012, 0.261, 0.2012], ["H", "2i", 0.5131, 0.1155, 0.3771], ["H", "2i", 0.518, 0.3162, 0.4568], ["O", "2i", 0.417, 0.0589, 0.7603], ["O", "2i", 0.4824, 0.6325, 0.3391], ["N", "2i", 0.2469, 0.4283, 0.3557]], "relaxed_in": "r²SCAN+rVV10", "starting_structure": "a measured one from the Crystallography Open Database"}, "values": {"sites": {"C1": {"Vzz_1e21_V_per_m2": -0.49, "asymmetry": 0.1}, "C2": {"Vzz_1e21_V_per_m2": 3.34, "asymmetry": 0.04}, "C3": {"Vzz_1e21_V_per_m2": 0.52, "asymmetry": 0.77}, "C4": {"Vzz_1e21_V_per_m2": -0.44, "asymmetry": 0.9}, "C5": {"Vzz_1e21_V_per_m2": -0.72, "asymmetry": 0.97}, "C6": {"Vzz_1e21_V_per_m2": -0.93, "asymmetry": 0.91}, "C7": {"Vzz_1e21_V_per_m2": 0.37, "asymmetry": 0.34}, "C8": {"Vzz_1e21_V_per_m2": 0.75, "asymmetry": 0.67}, "C9": {"Vzz_1e21_V_per_m2": 3.48, "asymmetry": 0.54}, "C10": {"Vzz_1e21_V_per_m2": 3.22, "asymmetry": 0.19}, "C11": {"Vzz_1e21_V_per_m2": 0.38, "asymmetry": 0.59}, "C12": {"Vzz_1e21_V_per_m2": 0.26, "asymmetry": 0.88}, "C13": {"Vzz_1e21_V_per_m2": 3.23, "asymmetry": 0.08}, "C14": {"Vzz_1e21_V_per_m2": -0.7, "asymmetry": 0.72}, "H1": {"Vzz_1e21_V_per_m2": 2.64, "asymmetry": 0.03, "isotope": "2H", "quadrupole_coupling_size_MHz": 0.183, "highest_NQR_line_MHz": 0.139}, "H2": {"Vzz_1e21_V_per_m2": 2.82, "asymmetry": 0.03, "isotope": "2H", "quadrupole_coupling_size_MHz": 0.195, "highest_NQR_line_MHz": 0.147}, "H3": {"Vzz_1e21_V_per_m2": 2.76, "asymmetry": 0.03, "isotope": "2H", "quadrupole_coupling_size_MHz": 0.191, "highest_NQR_line_MHz": 0.144}, "H4": {"Vzz_1e21_V_per_m2": 2.71, "asymmetry": 0.01, "isotope": "2H", "quadrupole_coupling_size_MHz": 0.187, "highest_NQR_line_MHz": 0.141}, "H5": {"Vzz_1e21_V_per_m2": 2.58, "asymmetry": 0.01, "isotope": "2H", "quadrupole_coupling_size_MHz": 0.179, "highest_NQR_line_MHz": 0.134}, "H6": {"Vzz_1e21_V_per_m2": 2.75, "asymmetry": 0.01, "isotope": "2H", "quadrupole_coupling_size_MHz": 0.19, "highest_NQR_line_MHz": 0.143}, "H7": {"Vzz_1e21_V_per_m2": 2.53, "asymmetry": 0.04, "isotope": "2H", "quadrupole_coupling_size_MHz": 0.175, "highest_NQR_line_MHz": 0.133}, "H8": {"Vzz_1e21_V_per_m2": 2.75, "asymmetry": 0.03, "isotope": "2H", "quadrupole_coupling_size_MHz": 0.19, "highest_NQR_line_MHz": 0.144}, "H9": {"Vzz_1e21_V_per_m2": 2.69, "asymmetry": 0.02, "isotope": "2H", "quadrupole_coupling_size_MHz": 0.186, "highest_NQR_line_MHz": 0.141}, "H10": {"Vzz_1e21_V_per_m2": 2.52, "asymmetry": 0.06, "isotope": "2H", "quadrupole_coupling_size_MHz": 0.174, "highest_NQR_line_MHz": 0.133}, "H11": {"Vzz_1e21_V_per_m2": 2.86, "asymmetry": 0.03, "isotope": "2H", "quadrupole_coupling_size_MHz": 0.198, "highest_NQR_line_MHz": 0.15}, "H12": {"Vzz_1e21_V_per_m2": 2.77, "asymmetry": 0.01, "isotope": "2H", "quadrupole_coupling_size_MHz": 0.191, "highest_NQR_line_MHz": 0.144}, "H13": {"Vzz_1e21_V_per_m2": 2.77, "asymmetry": 0.01, "isotope": "2H", "quadrupole_coupling_size_MHz": 0.191, "highest_NQR_line_MHz": 0.144}, "H14": {"Vzz_1e21_V_per_m2": 2.69, "asymmetry": 0.05, "isotope": "2H", "quadrupole_coupling_size_MHz": 0.186, "highest_NQR_line_MHz": 0.142}, "H15": {"Vzz_1e21_V_per_m2": 2.78, "asymmetry": 0.04, "isotope": "2H", "quadrupole_coupling_size_MHz": 0.192, "highest_NQR_line_MHz": 0.146}, "H16": {"Vzz_1e21_V_per_m2": 2.75, "asymmetry": 0.02, "isotope": "2H", "quadrupole_coupling_size_MHz": 0.19, "highest_NQR_line_MHz": 0.144}, "H17": {"Vzz_1e21_V_per_m2": 2.73, "asymmetry": 0.02, "isotope": "2H", "quadrupole_coupling_size_MHz": 0.189, "highest_NQR_line_MHz": 0.143}, "H18": {"Vzz_1e21_V_per_m2": 2.77, "asymmetry": 0.03, "isotope": "2H", "quadrupole_coupling_size_MHz": 0.192, "highest_NQR_line_MHz": 0.145}, "H19": {"Vzz_1e21_V_per_m2": 2.77, "asymmetry": 0.04, "isotope": "2H", "quadrupole_coupling_size_MHz": 0.192, "highest_NQR_line_MHz": 0.146}, "H20": {"Vzz_1e21_V_per_m2": 3.3, "asymmetry": 0.16, "isotope": "2H", "quadrupole_coupling_size_MHz": 0.228, "highest_NQR_line_MHz": 0.18}, "H21": {"Vzz_1e21_V_per_m2": 2.65, "asymmetry": 0.01, "isotope": "2H", "quadrupole_coupling_size_MHz": 0.183, "highest_NQR_line_MHz": 0.138}, "H22": {"Vzz_1e21_V_per_m2": 2.72, "asymmetry": 0.02, "isotope": "2H", "quadrupole_coupling_size_MHz": 0.188, "highest_NQR_line_MHz": 0.142}, "H23": {"Vzz_1e21_V_per_m2": 2.75, "asymmetry": 0.04, "isotope": "2H", "quadrupole_coupling_size_MHz": 0.19, "highest_NQR_line_MHz": 0.144}, "O1": {"Vzz_1e21_V_per_m2": -16.2, "asymmetry": 0.95, "isotope": "17O", "quadrupole_coupling_size_MHz": 10.0, "highest_NQR_line_MHz": 2.67}, "O2": {"Vzz_1e21_V_per_m2": -14.4, "asymmetry": 0.42, "isotope": "17O", "quadrupole_coupling_size_MHz": 8.89, "highest_NQR_line_MHz": 2.58}, "N": {"Vzz_1e21_V_per_m2": -8.17, "asymmetry": 0.09, "Vzz_axis": "at 85° to its shortest bond (to C)", "isotope": "14N", "quadrupole_coupling_size_MHz": 4.04, "highest_NQR_line_MHz": 3.12}}}, "ground_state": {"method": "r²SCAN+rVV10", "program": "dft", "energy_above_hull_meV_per_atom": 92, "magnetic_order": "none"}, "notes_on_the_results": {"notes": ["By Löwdin's projections, N's p orbital along the axis of Vzz holds 1.58 electrons, and the two across it 1.18 each on average. These counts move charge from anions to cations, so they compare only between sites with like neighbours, and to about 0.03 electron. In our tests such counts followed large changes of a gradient, but not always those of about 10%.", "Where the asymmetry is near 1, Vzz's sign and axis say little.", "The remaining notes are on the crystal's structure and ground state.", "Its volume ends 5% smaller than in the measured structure from which it began. The calculation leaves out thermal and zero-point expansion."]}, "run_times": {"this_property": ["r²SCAN+rVV10 single point with electric field gradients (80 atoms, 80 k-points): 44 s on 16 vCPUs (Intel Xeon).", "r²SCAN+rVV10 single point (80 atoms, 80 k-points): 52 s on 16 vCPUs (Intel Xeon).", "Together these used 26 vCPU-minutes."]}}